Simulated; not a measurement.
{"formula": "PbFeO4", "space_group": "P2/c", "property": "orbital make-up of the electronic states", "method": {"name": "r²SCAN+U (U = 2.5 eV on Fe), with Löwdin's projections of the states", "program": "our DFT code", "known_error": "In our tests on eleven compounds of Cr to Ni, VASP's U, which acts on other orbitals than our DFT code's, gave the d states 1 to 9 points more of the valence edge, in one made the lowest empty state another band's, and moved the d states' centre up by up to 0.4 eV and the anion's p down by up to 0.6 in the five where those were compared, while another choice of orbitals often changes a share by 10 to 60% of itself."}, "notes": ["Our DFT code projects the states on free atoms' orbitals, made orthogonal by Löwdin's method, and our own script averages over energy, so counts and shares are approximate.", "A shell's centre is the mean energy of the middle 80% of its filled states, over all its element's atoms, and its marks are the means around their 10% and 90% points. Its count includes its share of the bonds, so a formally empty shell has one too.", "What a shell has below the lowest energy that is counted, as in the 2s bands of N, O and F, is left out, so its count can be short.", "Energies are from the valence-band top, and states are counted down to −12 eV, or −17 for Pb 6s. A shell may have gaps between its marks, so its centre is a mean and needn't be a level. Weight in a distant band can pull a mark far out, and the centre too.", "The U lowers the filled states of the shell that it acts on and raises the empty ones, so these figures depend on its size.", "The shares of the highest filled and the lowest empty state are means over any states that are degenerate with them. Those within 0.3 eV can differ, since a flatter band nearby can outweigh that state.", "The rest of the states lies in shells that aren't named, such as most elements' outer s, or in no orbital, as between the atoms. Most metals' empty p shells aren't projected on, so their neighbours' counts and shares take in part of that weight.", "These states are calculated without spin–orbit coupling, which would split Pb 6p.", "The remaining notes are on the crystal's structure and ground state.", "In our tests on oxides, the gap in r²SCAN with a U missed measured ones by 0.5 eV on average, and was about as often too wide as too narrow.", "r²SCAN+U can choose the wrong magnetic order, or give one to a crystal that really has none."], "caution": "The crystal's structure or ground state is in some doubt; see the notes after the results.", "values": {"filled_shells": {"Pb 6s": {"electrons_per_atom": 0.9, "centre_eV": -7.3, "lower_mark_eV": -8.2, "upper_mark_eV": -4.1}, "Pb 6p": {"electrons_per_atom": 0.8, "centre_eV": -3.84, "lower_mark_eV": -6.0, "upper_mark_eV": -1.8}, "Fe 3d": {"electrons_per_atom": 5.6, "centre_eV": -5.55, "lower_mark_eV": -7.1, "upper_mark_eV": -1.9}, "O 2p": {"electrons_per_atom": 4.9, "centre_eV": -2.58, "lower_mark_eV": -5.8, "upper_mark_eV": -0.7}}, "shares_within_0.3_eV_of_the_valence_band_top_percent": {"O 2p": 78, "Fe 3d": 17, "Pb 6s": 1, "Pb 6p": 1, "the rest": 3}, "shares_within_0.3_eV_of_the_conduction_band_bottom_percent": {"O 2p": 60, "Fe 3d": 28, "Pb 6s": 4, "Pb 6p": 2, "the rest": 6}, "shares_of_the_highest_filled_state_percent": {"O 2p": 75, "Fe 3d": 20, "Pb 6p": 1, "the rest": 3}, "shares_of_the_lowest_empty_state_percent": {"O 2p": 61, "Fe 3d": 24, "Pb 6s": 7, "Pb 6p": 1, "the rest": 6}}, "structure": {"cell": {"a": 4.767, "b": 5.547, "c": 5.28, "beta": 97.31}, "sites": [["Pb", "2e", 0, 0.1993, 0.25], ["Fe", "2f", 0.5, 0.6533, 0.25], ["O", "4g", 0.2493, 0.1151, 0.6063], ["O", "4g", 0.2832, 0.4159, 0.06]], "relaxed_in": "r²SCAN+U (U = 2.5 eV on Fe)", "starting_structure": "a calculated one, made by putting other elements into a structure from the Materials Project or the Crystallography Open Database and relaxing it with the learned potential PET-OMat"}, "ground_state": {"method": "r²SCAN+U", "program": "our DFT code", "energy_above_hull_meV_per_atom": 117, "magnetic_order": "antiferromagnetic"}, "notes_on_the_results": {"notes": ["The remaining notes are on the crystal's structure and ground state.", "In its magnetic order, a distortion strains the crystal by up to 0.4% and shifts atoms by up to 0.01 Å, which is averaged out in the structure that is given.", "The electrons with a U may settle in several states, and this is the lowest that a search found in this cell."]}, "run_times": {"this_property": ["Our DFT code, r²SCAN+U single point with density of states (24 atoms, 150 k-points, 891-point k-mesh for the density of states, spin-polarised): 3.5 min on 16 vCPUs (Intel Xeon)."]}}